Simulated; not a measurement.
{"formula": "AcBeAlO4", "space_group": "I-4", "property": "relaxed structure and formation energy", "method": {"name": "r²SCAN", "program": "dft", "known_error": "On oxides and halides in our tests, it missed measured formation enthalpies by 0.07 eV per atom and volumes by 1% on average."}, "notes": ["A learned potential took the relaxation's first steps, and DFT finished it. No distortion of lower symmetry was looked for, except any that an order of spins or orbitals brings, so the crystal may be unstable against one.", "The values with spin–orbit coupling rest on a further run, with no atom moved. All the others leave it out.", "The hull is built from a list of measured and predicted phases of these elements, in the same method. Most of those were relaxed by a learned potential and then loosely by DFT, which in a few left the potential's cell as it was.", "The formation energy is relative to hcp Be, fcc Al, fcc Ac and O₂ molecules.", "Our list of phases has no other structure of this formula, so none was compared.", "Actinium has no stable isotope, so this crystal is radioactive.", "The gap in r²SCAN is typically 20 to 30% too narrow, by our tests.", "With spin–orbit coupling a gap in r²SCAN is usually too narrow, so it needn't be nearer the real one than the gap without."], "structure": {"cell": {"a": 5.153, "c": 7.074}, "sites": [["Be", "2a", 0, 0, 0], ["Al", "2c", 0, 0.5, 0.25], ["Ac", "2d", 0, 0.5, 0.75], ["O", "8g", 0.1263, 0.2465, 0.1124]], "relaxed_in": "r²SCAN", "before_relaxation": {"source": "a calculated one from the Alexandria database", "space_group": "I-4", "cell": {"a": 5.181, "c": 7.122}, "sites": [["Be", "2a", 0, 0, 0], ["Al", "2c", 0, 0.5, 0.25], ["Ac", "2d", 0, 0.5, 0.75], ["O", "8g", 0.129, 0.2458, 0.1127]]}}, "values": {"formation_energy_eV_per_atom": -3.324, "energy_above_hull_meV_per_atom": 96, "cohesive_energy_eV_per_atom": 6.51, "band_gap_eV": 4.7, "gap_is_direct": true, "least_direct_gap_eV": 4.7, "density_g_per_cm3": 5.78, "volume_Å3_per_atom": 13.42, "magnetic_order": "none", "formation_energy_with_spin_orbit_eV_per_atom": -3.322, "band_gap_with_spin_orbit_eV": 4.56, "least_direct_gap_with_spin_orbit_eV": 4.56, "dimensions_of_bonding": 3, "is_polar": false, "nearest_neighbours_Å": {"Be–O": 1.63, "Al–O": 1.75, "Ac–O": 2.5}, "neighbours": {"Be": "4 O at 1.63 Å [BeO₄ tetrahedron, angles 104 to 122°]", "Al": "4 O at 1.75 Å [AlO₄ tetrahedron]", "Ac": "8 O (4 at 2.50 and 4 at 2.95 Å) [4 more O at 3.60 Å]", "O": "1 Be at 1.63 Å, 1 Al at 1.75 Å and 2 Ac at 2.50 and 2.95 Å"}, "shortest_distances_of_other_pairs_Å": {"Be–Al": 3.13, "Be–Ac": 3.13, "Al–Ac": 3.54}, "lowest_mixture_of_other_formulas": [{"formula": "AcAlO3", "space_group": "Pm-3m", "share_of_atoms": 0.714, "formation_energy_eV_per_atom": -3.597, "structure_is_from": "the Materials Project"}, {"formula": "BeO", "space_group": "P6_3mc", "share_of_atoms": 0.286, "formation_energy_eV_per_atom": -2.978, "structure_is_from": "the Materials Project"}], "energy_above_that_mixture_meV_per_atom": 96}, "notes_on_the_results": {"notes": ["Through its 4 O, Be shares edges with 4 Ac, and corners with 4 Al. Through its 4 O, Al shares edges with 2 Ac, and corners with 4 Be and 4 Ac. Through its 8 O, Ac shares edges with 4 Be and 2 Al, and corners with 4 Al and 8 Ac.", "No moments survive from a start with parallel spins.", "The band gap is direct, at Γ."]}, "run_times": {"relaxation_and_ground_state": ["The learned potential PET-MAD, first guess at the structure, which DFT may not use (7 atoms): 13 s on 4 vCPUs (Intel Xeon).", "r²SCAN single point, 3 runs (7 atoms): from 5 s (4×4×4 k-mesh) to 21 s (5×5×5 k-mesh, spin-polarised) on 4 vCPUs (Intel Xeon), summing to 37 s.", "r²SCAN relaxation (7 atoms, 5×5×5 k-mesh, 6 steps): 27 s on 4 vCPUs (Intel Xeon).", "r²SCAN single point with band energies, 2 runs (7 atoms, 5×5×5 k-mesh): 6 s (bands at 3 k-points) and 17 s (bands at 78 k-points) on 4 vCPUs (Intel Xeon).", "r²SCAN+SOC single point with band energies (7 atoms, 4×4×4 k-mesh, bands at 8 k-points): 17 s on 4 vCPUs (Intel Xeon).", "r²SCAN+SOC single point with band energies (7 atoms, 4×4×4 k-mesh, with a search for the band edges over many further k-points): 18 s on 16 vCPUs (Intel Xeon).", "Together these used 13 vCPU-minutes."]}}